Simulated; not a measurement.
{"formula": "LuBiCl6", "space_group": "C2", "property": "refractive index and optical absorption", "method": {"name": "r²SCAN with spin–orbit coupling, by independent particles, with the shift that would give HSE06's gap without the coupling, and without excitons, local fields or phonons", "program": "dft", "known_error": "In our tests it missed 15 measured gaps of compounds of Tl, Pb or Bi by 0.4 eV on average, mostly too low, and eight refractive indices were 4% too high."}, "notes": ["Each transition is smeared by 0.1 eV, which limits how well an onset is placed.", "Local fields would lower the index and the absorption most for light polarised perpendicular to its layers. In our tests on four layered semiconductors, that index less the one within the layers was 0.2 to 0.6 too high, so a large birefringence may be half the real one, and a small one many times too small or of the wrong sign.", "The remaining notes are on the crystal's structure and ground state.", "Without spin–orbit coupling, the gap in r²SCAN+rVV10 of a compound of Pb, Bi or Po can be far wider than the real one, as it is in PbTe and Bi₂Te₃.", "With spin–orbit coupling a gap in r²SCAN+rVV10 is usually too narrow, so it needn't be nearer the real one than the gap without."], "values": {"refractive_index_at_long_wavelengths": 1.95, "electronic_permittivity": 3.8, "refractive_index_at_589_nm": 2.02, "refractive_index_at_589_nm_by_polarisation": {"perpendicular to the ab plane": 1.97, "along a": 2.05, "along b": 2.05}, "birefringence_at_long_wavelengths": 0.071, "birefringence_at_589_nm": 0.081, "abbe_number": 17, "onset_of_direct_absorption_at_1_per_μm_eV": 3.93, "onset_above_band_gap_eV": 0.07, "onset_of_direct_absorption_at_10_per_μm_eV": 3.93, "direct_absorption_at_589_nm_per_μm": 0, "efficiency_of_an_ideal_solar_cell_0.5_μm_thick_by_direct_absorption_percent": 0.1}, "structure": {"cell": {"a": 6.815, "b": 11.796, "c": 6.314, "beta": 110.92}, "sites": [["Lu", "2a", 0, 0, 0], ["Bi", "2a", 0, 0.6678, 0], ["Cl", "4c", 0.2274, 0.8414, 0.2543], ["Cl", "4c", 0.2332, 0.0051, 0.7546], ["Cl", "4c", 0.2467, 0.1542, 0.2491]], "relaxed_in": "r²SCAN+rVV10", "starting_structure": "a guess, made by putting other elements into another crystal's structure, and relaxing or resizing it with learned potentials"}, "ground_state": {"method": "r²SCAN+rVV10", "program": "dft", "energy_above_hull_meV_per_atom": 13, "magnetic_order": "none"}, "notes_on_the_results": {"notes": ["Every transition is moved up by 0.57 eV, which without the coupling would make the least direct gap 5.05 eV, as in HSE06. The coupling narrows r²SCAN's least direct gap by 1.12 eV, to 3.36 eV, which the shift makes 3.93 eV. It narrows r²SCAN's band gap by 1.15 eV, and the same change turns the 5.01 eV in HSE06 into 3.86 eV.", "All polarisations reach 1 per μm together, at 3.93 eV.", "Up to 11 eV, the mean ε₂, smoothed by 0.1 eV, has 5 peaks, of which the lowest in energy and the most prominent are 4.5 at 4.1 eV, 2.6 at 5.0 eV, 5.2 at 6.1 eV and 5.2 at 7.5 eV.", "Without the coupling, by the same functional and shift, absorption would reach 1 per μm at 5.05 eV, which is 0.04 eV above its band gap of 5.01 eV; the spread between polarisations would be 0.15 eV; the index at 589 nm would be 1.97; the Abbe number would be 23.7; a film's efficiency would be 0.0%."]}, "run_times": {"this_property": ["r²SCAN single point, 2 runs (8 atoms): 5 s (36 k-points) and 18 s (180 k-points) on 4 vCPUs.", "r²SCAN single point with band energies, 3 runs (8 atoms, 36 k-points): from 8 s (bands at 28 k-points) to 15 s (bands at 98 k-points) on 4 vCPUs (AMD EPYC), summing to 32 s.", "HSE06 single point with band energies (8 atoms, 3×3×3 k-mesh, bands at 8 k-points): 19 s on 16 vCPUs (Intel Xeon).", "r²SCAN+SOC single point with band energies (8 atoms, 36 k-points, with a search for the band edges over many further k-points): 14 s on 16 vCPUs (AMD EPYC).", "r²SCAN+SOC single point with independent-particle optics (8 atoms, 80 k-points, 2,160-point k-mesh for the optics, 178 bands): 5.9 min on 16 vCPUs (Intel Xeon).", "r²SCAN single point with independent-particle optics (8 atoms, 80 k-points, 2,160-point k-mesh for the optics, 89 bands): 1.9 min on 16 vCPUs (Intel Xeon).", "r²SCAN single point with independent-particle optics (8 atoms, 80 k-points, 89 bands, k·p interpolation between the k-points): 26 s on 4 vCPUs (AMD EPYC).", "Together these used 2.3 vCPU-hours."]}}